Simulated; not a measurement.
{"formula": "Y2Pt3AgAl4", "space_group": "P-4m2", "property": "Bader charges", "method": {"name": "r²SCAN, with Bader's analysis of the density", "program": "our DFT code", "known_error": "In our tests on over 100 crystals, our DFT code's and VASP's mean charges of an element differed by 0.01 e in the median, and by about 0.3 e at most, in perchlorates, where our DFT code's match a calculation with all the electrons."}, "notes": ["Sites are numbered by element in the order of the structure's list, and are given only where an element's atoms differ by 0.05 e or more.", "A Bader charge is not an oxidation state: in a salt it's usually smaller, and in an alloy it also counts how the atoms share the space.", "Our own script averages the atoms' charges, and gives any maximum of the density on a bond between two like atoms of a non-metal or metalloid to those atoms.", "Electrons between the atoms, as in an electride, count as an atom's unless the density has a maximum there.", "The values leave out spin–orbit coupling."], "values": {"mean_charges_e": {"Y": 1.8, "Pt": -3.18, "Ag": -1.1, "Al": 1.76}, "charges_of_unlike_sites_e": {"Pt1": -2.39, "Pt2": -3.57, "Al1": 1.85, "Al2": 1.84, "Al3": 1.67}, "mean_basin_volumes_Å3": {"Y": 15.9, "Pt": 33.7, "Ag": 22.9, "Al": 7.6}}, "structure": {"cell": {"a": 4.223, "c": 10.447}, "sites": [["Y", "2g", 0, 0.5, 0.2574], ["Pt", "1a", 0, 0, 0], ["Pt", "2g", 0, 0.5, 0.6329], ["Ag", "1b", 0.5, 0.5, 0], ["Al", "1c", 0.5, 0.5, 0.5], ["Al", "1d", 0, 0, 0.5], ["Al", "2g", 0, 0.5, 0.8652]], "relaxed_in": "r²SCAN", "starting_structure": "a calculated one from the Alexandria database"}, "ground_state": {"method": "r²SCAN", "program": "our DFT code", "energy_above_hull_meV_per_atom": 45, "magnetic_order": "none"}, "run_times": {"this_property": ["Our DFT code, r²SCAN single point with Bader charges (10 atoms, 486 k-points): 40 s on 4 vCPUs (Intel Xeon)."]}}